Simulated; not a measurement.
{"formula": "CeNCl", "space_group": "P4/nmm", "property": "relaxed structure and formation energy", "method": {"name": "r²SCAN", "program": "dft", "known_error": "On oxides and halides in our tests, it missed measured formation enthalpies by 0.07 eV per atom and volumes by 1% on average. Its competing phases and elements may have used any of our builds. Put on one zero, their energies agreed within 0.13 meV per atom in nine of ten, but about one magnetic run in fifty ended in another state."}, "notes": ["A learned potential took the relaxation's first steps, and DFT finished it. No distortion of lower symmetry was looked for, except any that an order of spins or orbitals brings, so the crystal may be unstable against one.", "The hull is built from a list of measured and predicted phases of these elements, in the same method. Most of those were relaxed by a learned potential and then loosely by DFT, which in a few left the potential's cell as it was.", "The formation energy is relative to fcc Ce, N₂ molecules and Cl₂ molecules.", "Our list of phases has no other structure of this formula, so none was compared.", "The gap in r²SCAN is typically 20 to 30% too narrow, by our tests."], "values": {"formation_energy_eV_per_atom": -2.152, "energy_above_hull_meV_per_atom": 0, "cohesive_energy_eV_per_atom": 5.51, "band_gap_eV": 1.54, "gap_is_direct": false, "least_direct_gap_eV": 1.57, "density_g_per_cm3": 5.78, "volume_Å3_per_atom": 18.16, "magnetic_order": "none", "dimensions_of_bonding": 3, "is_polar": false, "nearest_neighbours_Å": {"Ce–N": 2.28, "Ce–Cl": 3.14}, "neighbours": {"Ce": "4 N at 2.28 Å and 5 Cl (4 at 3.14 and 1 at 3.26 Å) [1 more Cl at 3.74 Å]", "N": "4 Ce at 2.28 Å", "Cl": "5 Ce (4 at 3.14 and 1 at 3.26 Å)"}, "shortest_distances_of_other_pairs_Å": {"Ce–Ce": 3.61}, "lowest_mixture_of_other_formulas": [{"formula": "Ce2NCl3", "space_group": "Ibam", "share_of_atoms": 0.5, "formation_energy_eV_per_atom": -2.482, "structure_is_from": "the Materials Project"}, {"formula": "Ce2N2Cl", "space_group": "P-3m1", "share_of_atoms": 0.417, "formation_energy_eV_per_atom": -2.049, "structure_is_from": "Alexandria"}, {"formula": "N2", "space_group": "Pa-3", "share_of_atoms": 0.083, "formation_energy_eV_per_atom": -0.016, "structure_is_from": "the Materials Project"}], "energy_above_that_mixture_meV_per_atom": -56}, "structure": {"origin_choice": 2, "cell": {"a": 3.947, "c": 6.995}, "sites": [["Ce", "2c", 0.25, 0.25, 0.1642], ["N", "2a", 0.75, 0.25, 0], ["Cl", "2c", 0.25, 0.25, 0.6298]], "relaxed_in": "r²SCAN", "before_relaxation": {"source": "a calculated one, made by putting other elements into a structure from the Materials Project or the Crystallography Open Database and relaxing it with the learned potential PET-OMat", "space_group": "P4/nmm", "origin_choice": 2, "cell": {"a": 3.953, "c": 7.156}, "sites": [["Ce", "2c", 0.25, 0.25, 0.1618], ["N", "2a", 0.75, 0.25, 0], ["Cl", "2c", 0.25, 0.25, 0.6341]]}}, "notes_on_the_results": {"notes": ["Through its 4 N and 5 Cl, Ce shares faces with 4 Ce, edges with 8 Ce, and corners with 4 Ce.", "The relaxed crystal is itself among the listed phases, one from Alexandria.", "No moments survive from a start with parallel spins.", "The band gap is indirect, from a point near k = (0.28, 0.28, 0.17) to Γ. The least direct gap lies at a point near k = (0.3, 0.3, 0.44). Here k is in the reciprocal axes of the conventional cell."]}, "run_times": {"relaxation_and_ground_state": ["r²SCAN single point, 2 runs (6 atoms): 7 s (96 k-points, spin-polarised) and 7 s (384 k-points) on 4 vCPUs (AMD EPYC).", "r²SCAN relaxation (6 atoms, 96 k-points, 6 steps): 6 s on 4 vCPUs (Intel Xeon).", "r²SCAN single point with band energies, 2 runs (6 atoms, 96 k-points): 7 s (bands at 79 k-points) and 7 s (bands at 34 k-points) on 4 vCPUs.", "Together these used 2.3 vCPU-minutes."]}}